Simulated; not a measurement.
{"material": "amorphous Si₀.₈Ga₀.₂O₁.₉ on monolayer WS₂", "family": "amorphous insulators on monolayer channels", "design": {"channel": "WS2", "host": "Si", "guest": "Ga", "share": 0.2, "nitrogen": 0}, "what": "one cell of amorphous Si₀.₈Ga₀.₂O₁.₉", "formula": "Ga8O76Si32", "method": "Quenched from the melt with the learned potential PET-MAD, which also gave the vibrations, and relaxed with its cell in r²SCAN (our DFT code). The gap with vibrations is from one snapshot, so its difference from the gap at rest is noisy. A gap is at Γ. It passes over one filled level for every 20 anions, and up to as many empty ones that are spread over fewer than ten atoms. The optical permittivity is from r²SCAN in VASP.", "check_against_measurements": {"summary": "This method failed its check, against 20 barriers for holes by photoemission on MoS₂ and WS₂ of one or more layers. A change of insulator was 1.31 eV off (root mean square), where 0.5 was allowed and predicting no change gives 1.28. The values were 1.0 eV off, and the worst, one each of TiO₂ and ZnO, 2.5 eV. Three changes of channel on silica were 0.95 eV off, against 0.57. Six conduction edges by internal photoemission were from 0.4 eV too low to 1.4 eV too high. These figures are from before hydrogen was tethered to the anions in the melt. The channel's gap, which the barrier for electrons subtracts, is unchecked, as are the density, the permittivity and the bonds.", "properties": {}}, "caveats": ["By our own rule, a cell is partly crystallised if its cations' strongest Bragg peak is over half a perfect crystal's. Glassy ones have 0.15 to 0.4 of it, and some lie between.", "The hybrid's gaps of these glasses can miss those of real films by about 2 eV either way. Silica's is 9.9 eV against a measured 8.9 (Afanas'ev and Stesmans, 2000)."], "quench_ps": 13.8, "partly_crystallised": false, "density_g_cm3": 2.563, "optical_permittivity_zz": 2.246, "gap_ev": {"r2scan": 5.195, "hse06": 6.424, "dielectric_dependent_pbe0": 9.303, "dielectric_dependent_pbe0_with_vibrations": 9.135}, "cations": {"Ga": {"anions_around": 3.875, "median_bond_angstrom": 1.826}, "Si": {"anions_around": 4.0, "median_bond_angstrom": 1.619}}, "largest_force_left_ev_angstrom": 0.038, "structure_from_learned_potential": {"lattice_angstrom": [[11.996, 0.0, 0.0], [0.0, 11.996, 0.0], [0.0, 0.0, 11.996]], "sites_fractional": [["O", 0.8029, 0.3033, 0.9939], ["O", 0.3768, 0.1297, 0.6555], ["O", 0.7407, 0.1045, 0.1551], ["O", 0.9627, 0.7497, 0.296], ["O", 0.5593, 0.1269, 0.2538], ["O", 0.6206, 0.9581, 0.4061], ["O", 0.095, 0.8284, 0.4591], ["Si", 0.9678, 0.4207, 0.4381], ["O", 0.3952, 0.57, 0.3183], ["O", 0.5161, 0.7595, 0.3862], ["O", 0.4662, 0.5838, 0.9422], ["O", 0.5599, 0.7129, 0.7757], ["O", 0.3877, 0.3823, 0.0044], ["O", 0.6876, 0.013, 0.976], ["Si", 0.1612, 0.4755, 0.8721], ["O", 0.2282, 0.3589, 0.8677], ["Si", 0.5343, 0.6975, 0.908], ["Si", 0.5497, 0.8248, 0.6966], ["O", 0.0349, 0.3348, 0.3581], ["O", 0.0615, 0.0692, 0.836], ["O", 0.2231, 0.972, 0.2706], ["Si", 0.2847, 0.3604, 0.5215], ["Si", 0.3057, 0.9538, 0.372], ["Si", 0.8859, 0.83, 0.0206], ["Si", 0.6164, 0.8259, 0.4404], ["O", 0.5053, 0.4994, 0.1466], ["Si", 0.702, 0.9762, 0.1057], ["O", 0.9262, 0.2209, 0.1992], ["O", 0.6244, 0.9266, 0.7476], ["Ga", 0.0543, 0.9877, 0.9584], ["Si", 0.0765, 0.3728, 0.6724], ["Si", 0.5107, 0.4898, 0.2817], ["O", 0.0001, 0.5468, 0.4019], ["O", 0.2512, 0.9558, 0.9126], ["O", 0.0177, 0.8564, 0.0197], ["O", 0.1326, 0.1707, 0.2516], ["Ga", 0.8587, 0.1874, 0.0722], ["O", 0.231, 0.5781, 0.8136], ["O", 0.8118, 0.8976, 0.1146], ["O", 0.4238, 0.263, 0.821], ["Si", 0.8639, 0.0592, 0.5419], ["O", 0.0647, 0.2452, 0.7025], ["Ga", 0.5226, 0.2961, 0.4696], ["O", 0.2076, 0.423, 0.6265], ["O", 0.8374, 0.3942, 0.433], ["Ga", 0.4055, 0.735, 0.2979], ["O", 0.2294, 0.6847, 0.5702], ["O", 0.0112, 0.9794, 0.2446], ["O", 0.7224, 0.753, 0.3926], ["Si", 0.4586, 0.145, 0.7618], ["Si", 0.0424, 0.2709, 0.2395], ["Si", 0.6683, 0.1992, 0.2288], ["Ga", 0.9834, 0.884, 0.3633], ["O", 0.8247, 0.5825, 0.2927], ["O", 0.1526, 0.0434, 0.075], ["O", 0.1987, 0.6444, 0.3594], ["O", 0.7292, 0.2244, 0.3426], ["Si", 0.7378, 0.6424, 0.065], ["O", 0.2824, 0.0247, 0.4799], ["O", 0.2878, 0.1812, 0.9772], ["Si", 0.0587, 0.1077, 0.7098], ["Si", 0.7685, 0.2805, 0.4586], ["O", 0.6628, 0.3121, 0.1557], ["O", 0.4978, 0.145, 0.4575], ["O", 0.4972, 0.3694, 0.3336], ["O", 0.1713, 0.0665, 0.6505], ["Si", 0.7096, 0.6499, 0.3043], ["Ga", 0.3831, 0.9126, 0.8424], ["O", 0.4434, 0.0506, 0.8544], ["O", 0.4177, 0.8567, 0.7063], ["O", 0.6834, 0.6921, 0.1783], ["O", 0.8574, 0.6992, 0.0353], ["O", 0.5999, 0.8068, 0.5736], ["Si", 0.489, 0.4704, 0.015], ["O", 0.2362, 0.2353, 0.5204], ["Ga", 0.4582, 0.8807, 0.0963], ["O", 0.0032, 0.4092, 0.5685], ["Si", 0.1944, 0.7436, 0.4528], ["O", 0.1243, 0.5113, 0.9958], ["O", 0.2485, 0.4323, 0.4123], ["Si", 0.6779, 0.0446, 0.7075], ["O", 0.7795, 0.0753, 0.7927], ["O", 0.8448, 0.882, 0.8986], ["O", 0.8938, 0.9714, 0.4475], ["O", 0.7563, 0.5081, 0.0733], ["O", 0.226, 0.5028, 0.1975], ["Si", 0.9545, 0.6184, 0.2934], ["O", 0.3803, 0.0095, 0.0848], ["O", 0.6006, 0.4081, 0.9699], ["Si", 0.2816, 0.0496, 0.0078], ["O", 0.3028, 0.8174, 0.4025], ["Si", 0.1232, 0.0409, 0.2146], ["O", 0.5935, 0.9191, 0.1527], ["O", 0.8574, 0.1915, 0.5088], ["O", 0.585, 0.1425, 0.7135], ["O", 0.06, 0.4532, 0.7802], ["O", 0.9021, 0.0724, 0.9812], ["Si", 0.8027, 0.0103, 0.9053], ["Si", 0.531, 0.054, 0.366], ["Si", 0.1092, 0.4865, 0.1285], ["Si", 0.2708, 0.1152, 0.577], ["O", 0.6138, 0.558, 0.3331], ["Ga", 0.2261, 0.5787, 0.6677], ["O", 0.9557, 0.0573, 0.6419], ["O", 0.4124, 0.368, 0.5512], ["O", 0.4277, 0.9755, 0.3261], ["O", 0.0821, 0.356, 0.1416], ["O", 0.0166, 0.5659, 0.1833], ["O", 0.7392, 0.0314, 0.5895], ["Si", 0.3351, 0.2926, 0.9183], ["Si", 0.2617, 0.5314, 0.3227], ["O", 0.3836, 0.7664, 0.1585], ["O", 0.6601, 0.3125, 0.5286], ["Si", 0.7093, 0.383, 0.047], ["O", 0.4658, 0.8139, 0.9451], ["O", 0.653, 0.6849, 0.9692]]}, "structure_after_r2scan": {"lattice_angstrom": [[12.487, 0.199, 0.142], [0.199, 11.49, 0.047], [0.142, 0.047, 12.074]], "sites_fractional": [["O", 0.791, 0.2838, 0.9893], ["O", 0.3717, 0.1151, 0.6649], ["O", 0.7481, 0.096, 0.1703], ["O", 0.9336, 0.7652, 0.3064], ["O", 0.5719, 0.1275, 0.2707], ["O", 0.6107, 0.9481, 0.4159], ["O", 0.0982, 0.8359, 0.4454], ["Si", 0.9577, 0.4291, 0.4444], ["O", 0.3927, 0.5635, 0.3137], ["O", 0.5009, 0.7491, 0.4192], ["O", 0.4731, 0.5776, 0.9421], ["O", 0.5673, 0.7001, 0.7761], ["O", 0.3858, 0.3767, 0.0017], ["O", 0.6947, 0.025, 0.9835], ["Si", 0.1614, 0.4899, 0.871], ["O", 0.2296, 0.3687, 0.8669], ["Si", 0.5416, 0.6906, 0.9074], ["Si", 0.5623, 0.8169, 0.6983], ["O", 0.0172, 0.3379, 0.3588], ["O", 0.0668, 0.0651, 0.8388], ["O", 0.2297, 0.9914, 0.2724], ["Si", 0.2837, 0.3603, 0.519], ["Si", 0.3092, 0.9585, 0.3687], ["Si", 0.8831, 0.8219, 0.0122], ["Si", 0.6097, 0.8099, 0.4482], ["O", 0.4995, 0.487, 0.1439], ["Si", 0.7045, 0.9738, 0.1086], ["O", 0.9227, 0.2258, 0.1972], ["O", 0.6333, 0.92, 0.7491], ["Ga", 0.0461, 0.9886, 0.9642], ["Si", 0.0783, 0.383, 0.6709], ["Si", 0.5079, 0.4814, 0.2766], ["O", 0.9868, 0.5588, 0.4036], ["O", 0.2652, 0.9471, 0.9052], ["O", 0.0093, 0.8471, 0.0125], ["O", 0.126, 0.1829, 0.2385], ["Ga", 0.856, 0.1807, 0.0795], ["O", 0.2293, 0.5939, 0.8105], ["O", 0.8102, 0.888, 0.1097], ["O", 0.4181, 0.2668, 0.8126], ["Si", 0.8683, 0.0692, 0.5538], ["O", 0.0715, 0.2508, 0.7071], ["Ga", 0.5181, 0.2989, 0.4768], ["O", 0.2029, 0.4312, 0.6183], ["O", 0.8305, 0.4111, 0.4491], ["Ga", 0.4193, 0.7337, 0.3055], ["O", 0.2297, 0.6967, 0.5657], ["O", 0.0231, 0.9798, 0.2376], ["O", 0.7068, 0.7396, 0.383], ["Si", 0.459, 0.1421, 0.7589], ["Si", 0.0303, 0.2816, 0.2363], ["Si", 0.6774, 0.1974, 0.2441], ["Ga", 0.9851, 0.8958, 0.3629], ["O", 0.8259, 0.5765, 0.2779], ["O", 0.1547, 0.0351, 0.0694], ["O", 0.1956, 0.6371, 0.3611], ["O", 0.7397, 0.2299, 0.3516], ["Si", 0.7384, 0.6358, 0.0552], ["O", 0.2893, 0.0138, 0.4867], ["O", 0.2832, 0.1783, 0.968], ["Si", 0.062, 0.1076, 0.7133], ["Si", 0.7626, 0.2937, 0.4684], ["O", 0.6671, 0.3094, 0.1637], ["O", 0.4914, 0.143, 0.4681], ["O", 0.4987, 0.3593, 0.3353], ["O", 0.1698, 0.0589, 0.6515], ["Si", 0.7083, 0.6386, 0.2909], ["Ga", 0.3958, 0.9093, 0.8398], ["O", 0.456, 0.049, 0.8575], ["O", 0.4358, 0.8562, 0.7033], ["O", 0.686, 0.6895, 0.168], ["O", 0.8555, 0.6859, 0.0228], ["O", 0.618, 0.79, 0.58], ["Si", 0.487, 0.4581, 0.0141], ["O", 0.2405, 0.2309, 0.5274], ["Ga", 0.4673, 0.8825, 0.0939], ["O", 0.0036, 0.4159, 0.5696], ["Si", 0.1956, 0.7467, 0.4446], ["O", 0.1242, 0.5276, 0.9948], ["O", 0.2516, 0.4187, 0.4009], ["Si", 0.6792, 0.0443, 0.7081], ["O", 0.7697, 0.0839, 0.795], ["O", 0.8406, 0.8804, 0.8942], ["O", 0.9063, 0.9936, 0.4501], ["O", 0.75, 0.4963, 0.0638], ["O", 0.2233, 0.5031, 0.1917], ["Si", 0.9449, 0.6293, 0.2933], ["O", 0.3733, 0.0054, 0.0839], ["O", 0.5951, 0.3876, 0.9728], ["Si", 0.2805, 0.0417, 0.0019], ["O", 0.3003, 0.815, 0.3869], ["Si", 0.1286, 0.0462, 0.2093], ["O", 0.5952, 0.9228, 0.15], ["O", 0.8482, 0.2079, 0.5301], ["O", 0.5798, 0.1402, 0.7035], ["O", 0.0668, 0.469, 0.7778], ["O", 0.9018, 0.0706, 0.9778], ["Si", 0.8012, 0.0159, 0.9049], ["Si", 0.5278, 0.0512, 0.3751], ["Si", 0.1079, 0.5037, 0.128], ["Si", 0.2722, 0.1055, 0.5851], ["O", 0.6106, 0.5502, 0.3165], ["Ga", 0.225, 0.5888, 0.6657], ["O", 0.9579, 0.065, 0.6512], ["O", 0.4043, 0.3749, 0.5516], ["O", 0.4288, 0.9793, 0.3253], ["O", 0.0645, 0.3743, 0.1414], ["O", 0.0241, 0.5939, 0.1873], ["O", 0.7498, 0.0272, 0.5958], ["Si", 0.3322, 0.2936, 0.9125], ["Si", 0.2634, 0.5262, 0.315], ["O", 0.4127, 0.7592, 0.1645], ["O", 0.65, 0.3241, 0.5282], ["Si", 0.7021, 0.3693, 0.0447], ["O", 0.4758, 0.8126, 0.9451], ["O", 0.6568, 0.6811, 0.9626]]}, "run_times": ["r²SCAN and HSE06 on the channel in our DFT code, 2 runs (3 to 12 atoms): 22 to 28 s each on 16 vCPUs (AMD EPYC, Intel Xeon).", "melt, quench and vibrations of the glass with PET-MAD, 6 runs (116 atoms): 928 to 2,333 s each on 4 vCPUs (AMD EPYC, Intel Xeon).", "r²SCAN relaxation of the glass in our DFT code, 6 runs (116 atoms): 116 to 770 s each on 16 vCPUs (AMD EPYC, Intel Xeon).", "levels of the glass in our DFT code, once with HSE06 and twice with dielectric-dependent PBE0, 6 runs (116 atoms): 387 to 1,150 s each on 16 vCPUs (AMD EPYC, Intel Xeon).", "melt and quench of the film with PET-MAD, 16 runs (128 atoms): 1,965 to 2,548 s each on 4 vCPUs (AMD EPYC).", "relaxation of the sheet on the film with PET-MAD and D3, 16 runs (164 atoms): 379 to 715 s each on 4 vCPUs (AMD EPYC).", "r²SCAN+rVV10 relaxation of the stack in our DFT code, 16 runs (164 atoms): 47 to 336 s each on 16 vCPUs (AMD EPYC, Intel Xeon)."]}